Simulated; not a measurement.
{"formula": "Na2CdGeF8", "space_group": "Cmmm", "property": "spin–orbit splittings at the band edges", "method": {"name": "r²SCAN with spin–orbit coupling", "program": "dft", "known_error": "In our tests on 11 semiconductors with no atom heavier than tellurium, r²SCAN's split-off energies were typically 5% under the measured ones (in Carrier and Wei, arXiv:cond-mat/0403409), while its gaps are usually too narrow, and its spin splittings have had only one test against measurement (Sakano et al., arXiv:1205.3005)."}, "notes": ["The bands, and so the gap, were made self-consistent with spin–orbit coupling, with no atom moved.", "The crystal has an inversion, which with time reversal keeps every level twofold, so no band's spins are split.", "Coordinates of k are in the reciprocal axes of the conventional cell.", "The remaining notes are on the crystal's structure and ground state.", "The gap of a halide in r²SCAN is typically 25 to 35% too narrow, by our tests."], "structure": {"cell": {"a": 6.861, "b": 7.05, "c": 6.755}, "sites": [["Na", "4k", 0, 0, 0.2558], ["Cd", "2b", 0.5, 0, 0], ["Ge", "2c", 0.5, 0, 0.5], ["F", "4g", 0.2012, 0, 0], ["F", "4h", 0.2388, 0, 0.5], ["F", "8n", 0, 0.3222, 0.3059]], "relaxed_in": "r²SCAN", "starting_structure": "a calculated one from the Alexandria database"}, "values": {"r²SCAN_gap_without_the_coupling_eV": 4.95, "r²SCAN_gap_with_the_coupling_eV": 4.95, "valence_top_at": "zone-boundary point k = (0.5, 0.5, 0.5)", "conduction_bottom_at": "Γ", "valence_spin_splitting_meV": 0, "valence_spin_splitting_coefficient_α_eV_Å": 0, "conduction_spin_splitting_meV": 0, "conduction_spin_splitting_coefficient_α_eV_Å": 0}, "ground_state": {"method": "r²SCAN", "program": "dft", "energy_above_hull_meV_per_atom": 65, "magnetic_order": "none"}, "notes_on_the_results": {"notes": ["Without the coupling, neither edge is a threefold level that lies clear of the other bands, so no split-off energy is given."]}, "run_times": {"this_property": ["r²SCAN+SOC single point with band energies (12 atoms, 72 k-points, with a search for the band edges over many further k-points): 14 s on 16 vCPUs (Intel Xeon)."]}}